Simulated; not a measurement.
{"formula": "ZnSbF6", "space_group": "R-3", "property": "relaxed structure and formation energy", "method": {"name": "r²SCAN", "program": "dft", "known_error": "On oxides and halides in our tests, it missed measured formation enthalpies by 0.07 eV per atom and volumes by 1% on average. Its competing phases and elements may have used any of our builds. Put on one zero, their energies agreed within 0.13 meV per atom in nine of ten, but about one magnetic run in fifty ended in another state."}, "notes": ["The values with spin–orbit coupling rest on a further run, with no atom moved. All the others leave it out.", "The hull is built from a list of measured and predicted phases of these elements, in the same method. Most of those were relaxed by a learned potential and then loosely by DFT, which in a few left the potential's cell as it was.", "The states at the Fermi level are averaged over about 0.1 eV.", "The formation energy is relative to hcp Zn, rhombohedral Sb and F₂ molecules.", "Our list of phases has no other structure of this formula, so none was compared."], "caution": "Some of these results are doubtful; see the notes after them.", "structure": {"cell": {"a": 5.318, "c": 14.139}, "sites": [["Zn", "3a", 0, 0, 0], ["Sb", "3b", 0, 0, 0.5], ["F", "18f", -0.0017, 0.3857, 0.2503]], "relaxed_in": "r²SCAN", "before_relaxation": {"source": "a calculated one from the Alexandria database", "space_group": "R-3", "cell": {"a": 5.576, "c": 14.209}, "sites": [["Zn", "3a", 0, 0, 0], ["Sb", "3b", 0, 0, 0.5], ["F", "18f", 0.0004, 0.4164, 0.25]]}}, "values": {"formation_energy_eV_per_atom": -2.397, "energy_above_hull_meV_per_atom": 126, "cohesive_energy_eV_per_atom": 3.56, "band_gap_eV": 0.0, "states_at_fermi_level_per_eV_per_atom": 0.3, "unenhanced_sommerfeld_coefficient_mJ_per_K2_per_mol_of_atoms": 0.7, "density_g_per_cm3": 4.33, "volume_Å3_per_atom": 14.43, "magnetic_order": "none", "formation_energy_with_spin_orbit_eV_per_atom": -2.39, "band_gap_with_spin_orbit_eV": 0.0, "states_at_fermi_level_with_spin_orbit_per_eV_per_atom": 0.3, "dimensions_of_bonding": 3, "is_polar": false, "nearest_neighbours_Å": {"Zn–F": 2.02, "Sb–F": 2.04}, "neighbours": {"Zn": "6 F at 2.02 Å [ZnF₆ octahedron]", "Sb": "6 F at 2.04 Å [SbF₆ octahedron]", "F": "1 Zn at 2.02 Å and 1 Sb at 2.04 Å (Zn–F–Sb 145°)"}, "shortest_distances_of_other_pairs_Å": {"Zn–Sb": 3.87}, "lowest_mixture_of_other_formulas": [{"formula": "Sb2F7", "space_group": "P2_1/m", "share_of_atoms": 0.375, "formation_energy_eV_per_atom": -2.489, "structure_is_from": "the Materials Project"}, {"formula": "ZnF2", "space_group": "P4_2/mnm", "share_of_atoms": 0.312, "formation_energy_eV_per_atom": -2.591, "structure_is_from": "the Materials Project"}, {"formula": "ZnSb2F12", "space_group": "P-1", "share_of_atoms": 0.312, "formation_energy_eV_per_atom": -2.496, "structure_is_by_analogy": true}], "energy_above_that_mixture_meV_per_atom": 126}, "notes_on_the_results": {"notes": ["DFT reaches this structure both by itself and after a learned potential has taken the relaxation's first steps. No distortion of lower symmetry was looked for, except any that an order of spins or orbitals brings, so the crystal may be unstable against one.", "Through its 6 F, Zn shares corners with 6 Sb. Through its 6 F, Sb shares corners with 6 Zn.", "No lower state came from starting with parallel or opposed spins. The relaxation ended with a net 0.10 μB in its cell of 8 atoms, which counts as only a trace, so the final run had no spin.", "By the formula's charges, its Sb has a partly filled s shell, so in the real crystal those ions may split into two valences and open a gap. In our tests BaBiO₃, SrBiO₃ and BiO₂ were metals with one Bi site, but had gaps in lower forms with two."]}, "run_times": {"relaxation_and_ground_state": ["The learned potential PET-MAD, first guess at the structure, which DFT may not use (8 atoms): 14 s on 4 vCPUs (AMD EPYC).", "r²SCAN single point, 9 runs: from 6 s (8 atoms, 4×4×4 k-mesh, spin-polarised) to 13 s (8 atoms, 800 k-points) on 4 vCPUs (AMD EPYC), summing to 77 s.", "r²SCAN single point, 2 runs (16 atoms, 100 k-points, spin-polarised, light settings): 10 to 12 s each on 16 vCPUs (AMD EPYC).", "r²SCAN relaxation, 4 runs (8 atoms, spin-polarised): from 9 s (5×5×5 k-mesh, 7 steps) to 22 s (7×7×7 k-mesh, 7 steps) on 16 vCPUs (AMD EPYC), summing to 59 s.", "r²SCAN single point with band energies (8 atoms, 432 k-points, bands at 350 k-points): 8 s on 16 vCPUs (AMD EPYC).", "r²SCAN single point with density of states (8 atoms, 196 k-points, 1,568-point k-mesh for the density of states): 7 s on 16 vCPUs (AMD EPYC).", "r²SCAN+SOC single point with density of states (8 atoms, 196 k-points, 1,568-point k-mesh for the density of states): 18 s on 16 vCPUs (AMD EPYC).", "Together these used 36 vCPU-minutes."]}}